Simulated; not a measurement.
{"formula": "NiCuAuIn", "space_group": "F-43m", "property": "relaxed structure and formation energy", "method": {"name": "r²SCAN", "program": "our DFT code", "known_error": "On alloys and other crystals with few anions or none in our tests, it missed measured formation enthalpies by 0.05 eV per atom and volumes by 1.5% on average. Its competing phases and elements may have used any of our builds. Put on one zero, their energies agreed within 0.13 meV per atom in nine of ten, but about one magnetic run in fifty ended in another state."}, "notes": ["A learned potential took the relaxation's first steps, and DFT finished it. No distortion of lower symmetry was looked for, except any that an order of spins or orbitals brings, so the crystal may be unstable against one.", "The values with spin–orbit coupling rest on a further run, with no atom moved. All the others leave it out. In our tests on six compounds, our DFT code and VASP differed by 0.01 eV per atom on average in the coupling's effect on the formation energy.", "The hull is built from a list of measured and predicted phases of these elements, in the same method. Most of those were relaxed by a learned potential and then loosely by DFT, which in a few left the potential's cell as it was.", "In our tests the cohesive energies of 22 transition metals missed by 0.4 eV per atom on average, and a compound carries its elements' errors in proportion.", "The states at the Fermi level are averaged over about 0.1 eV.", "Our list of phases has no other structure of this formula, so none was compared."], "structure": {"cell": {"a": 6.182}, "sites": [["Ni", "4a", 0, 0, 0], ["Cu", "4b", 0.5, 0.5, 0.5], ["Au", "4c", 0.25, 0.25, 0.25], ["In", "4d", 0.75, 0.75, 0.75]], "relaxed_in": "r²SCAN", "before_relaxation": {"source": "a calculated one from the Open Quantum Materials Database", "space_group": "F-43m", "cell": {"a": 6.254}, "sites": [["Ni", "4a", 0, 0, 0], ["Cu", "4b", 0.5, 0.5, 0.5], ["Au", "4c", 0.25, 0.25, 0.25], ["In", "4d", 0.75, 0.75, 0.75]]}}, "values": {"formation_energy_eV_per_atom": -0.074, "energy_above_hull_meV_per_atom": 71, "cohesive_energy_eV_per_atom": 3.67, "band_gap_eV": 0.0, "states_at_fermi_level_per_eV_per_atom": 0.39, "unenhanced_sommerfeld_coefficient_mJ_per_K2_per_mol_of_atoms": 0.92, "density_g_per_cm3": 12.2, "volume_Å3_per_atom": 14.77, "magnetic_order": "none", "formation_energy_with_spin_orbit_eV_per_atom": -0.084, "band_gap_with_spin_orbit_eV": 0.0, "states_at_fermi_level_with_spin_orbit_per_eV_per_atom": 0.39, "dimensions_of_bonding": 3, "is_polar": false, "nearest_neighbours_Å": {"Cu–Au": 2.68, "Ni–Au": 2.68, "Ni–In": 2.68}, "neighbours": {"Ni": "4 In at 2.68 Å, 4 Au at 2.68 Å and 6 Cu at 3.09 Å", "Cu": "4 Au at 2.68 Å, 4 In at 2.68 Å and 6 Ni at 3.09 Å", "Au": "4 Ni at 2.68 Å, 4 Cu at 2.68 Å and 6 In at 3.09 Å", "In": "4 Ni at 2.68 Å, 4 Cu at 2.68 Å and 6 Au at 3.09 Å"}, "lowest_mixture_of_other_formulas": [{"formula": "Cu3Au", "space_group": "Pm-3m", "share_of_atoms": 0.333, "formation_energy_eV_per_atom": -0.041, "structure_is_from": "the Materials Project"}, {"formula": "AuIn", "space_group": "Cmcm", "share_of_atoms": 0.333, "formation_energy_eV_per_atom": -0.28, "structure_is_from": "our own calculations"}, {"formula": "NiIn", "space_group": "P6/mmm", "share_of_atoms": 0.167, "formation_energy_eV_per_atom": -0.222, "structure_is_from": "the Materials Project"}, {"formula": "Ni", "share_of_atoms": 0.167}], "energy_above_that_mixture_meV_per_atom": 71}, "notes_on_the_results": {"notes": ["The formation energy is relative to ferromagnetic fcc Ni, fcc Cu, fcc Au and tetragonal In.", "No lower state came from starting with parallel or opposed spins."]}, "run_times": {"relaxation_and_ground_state": ["The learned potential PET-OMat, first guess at the structure, which DFT may not use (4 atoms): 5 s on 4 vCPUs (AMD EPYC).", "Our DFT code, r²SCAN single point, 7 runs: from 8 s (4 atoms, 6×6×6 k-mesh, spin-polarised) to 35 s (8 atoms, 256 k-points, spin-polarised, light settings) on 4 vCPUs, summing to 2.0 min.", "Our DFT code, r²SCAN relaxation, 2 runs (4 atoms): 15 s (9×9×9 k-mesh, 5 steps) and 18 s (15×15×15 k-mesh, 4 steps) on 4 vCPUs.", "Our DFT code, r²SCAN single point with band energies (4 atoms, 9×9×9 k-mesh, bands at 132 k-points): 16 s on 4 vCPUs (AMD EPYC).", "Our DFT code, r²SCAN single point with density of states (4 atoms, 13×13×13 k-mesh): 17 s on 4 vCPUs (AMD EPYC).", "Our DFT code, r²SCAN+SOC single point with density of states (4 atoms, 13×13×13 k-mesh): 10 s on 16 vCPUs (Intel Xeon).", "Together these used 15 vCPU-minutes."]}}